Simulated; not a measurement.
{"formula": "AgC5O3NH4S", "space_group": "C2", "property": "Seebeck coefficient against doping and temperature", "of": {"carriers": "electrons"}, "method": {"name": "Boltzmann equation at a constant relaxation time, on r²SCAN's bands with spin–orbit coupling and without rVV10", "program": "The DFT code and BoltzTraP2 26.3.1", "known_error": "In our only tests with gaps over 1 eV in r²SCAN, on three oxides and TiCoSb, whose gaps reach 2.2 eV, it fell short of all 14 measured coefficients, typically by a third."}, "notes": ["BoltzTraP2 interpolated the bands from 132 k-points that symmetry leaves distinct, and misses further points near the edges by about 1 meV.", "Each mass is that of one parabolic band with as many electrons and the same conductivity or Seebeck coefficient.", "While one sign of carrier conducts, the coefficient depends on how the relaxation time changes with energy, and not on its length. The second set of values has scattering in proportion to the density of states, which in doped crystals missed measurements by more, nearly always falling short, and sometimes had the wrong sign.", "Doping only moves the Fermi level in the static crystal's bands, which is crude at 10²¹ per cm³. Phonon drag and polarons are left out, and whether the crystal can be so doped or so heated isn't calculated.", "The remaining notes are on the crystal's structure and ground state.", "r²SCAN+rVV10 puts Cu's and Ag's filled d levels too high, so such a compound's gap is typically 0.6 to 1.1 eV too narrow, and can close."], "caution": "Some of these results are doubtful; see the notes after them.", "values": {"net_doping_per_cm3": [1e+18, 1e+19, 1e+20, 1e+21], "seebeck_coefficient_microvolt_per_K": {"300 K": [-726, -527, -328, -130], "600 K": [-776, -578, -380, -180], "900 K": [-798, -599, -400, -199]}, "seebeck_coefficient_with_scattering_by_density_of_states_microvolt_per_K": {"300 K": [-728, -530, -330, -119], "600 K": [-768, -569, -370, -169], "900 K": [-791, -593, -394, -194]}, "seebeck_coefficient_by_axis_microvolt_per_K": {"best conducting": {"300 K": [-727, -528, -329, -130], "600 K": [-776, -577, -379, -179], "900 K": [-795, -597, -398, -196]}, "second": {"300 K": [-705, -507, -310, -131], "600 K": [-788, -590, -392, -201], "900 K": [-826, -627, -429, -232]}, "third": {"300 K": [-674, -476, -279, -113], "600 K": [-805, -607, -411, -237], "900 K": [-872, -674, -476, -285]}}, "conductivity_over_relaxation_time_1e18_per_ohm_m_s": {"300 K": [0.0062, 0.062, 0.62, 5.9], "600 K": [0.0056, 0.056, 0.55, 5.3], "900 K": [0.0049, 0.049, 0.49, 4.6]}, "conductivity_over_relaxation_time_by_axis_1e18_per_ohm_m_s": {"best conducting": {"300 K": [0.018, 0.18, 1.8, 17], "600 K": [0.016, 0.16, 1.6, 15], "900 K": [0.014, 0.14, 1.4, 13]}, "second": {"300 K": [0.00067, 0.0067, 0.065, 0.55], "600 K": [0.00058, 0.0058, 0.057, 0.56], "900 K": [0.00056, 0.0056, 0.056, 0.55]}, "third": {"300 K": [0.0002, 0.0019, 0.018, 0.12], "600 K": [0.00015, 0.0015, 0.015, 0.14], "900 K": [0.00017, 0.0017, 0.017, 0.18]}}, "fermi_level_above_the_conduction_band_bottom_eV": {"300 K": [-0.17, -0.11, -0.05, 0.03], "600 K": [-0.37, -0.25, -0.13, 0.0], "900 K": [-0.59, -0.41, -0.23, -0.04]}, "conductivity_mass_in_electron_masses": {"300 K": [4.5, 4.5, 4.6, 4.8], "600 K": [5.1, 5.1, 5.1, 5.3], "900 K": [5.8, 5.8, 5.8, 6.1]}, "seebeck_mass_in_electron_masses": {"300 K": [6.0, 6.0, 5.9, 5.0], "600 K": [4.5, 4.5, 4.4, 4.0], "900 K": [3.5, 3.5, 3.5, 3.2]}, "highest_power_factor_over_relaxation_time_1e10_W_per_m_K2_s": {"300 K": 11, "600 K": 17, "900 K": 18}, "doping_at_that_power_factor_per_cm3": {"300 K": 6e+20, "600 K": 1e+21, "900 K": 1e+21}, "seebeck_coefficient_at_that_power_factor_microvolt_per_K": {"300 K": -178, "600 K": -183, "900 K": -199}, "gap_of_these_bands_eV": 2.5}, "structure": {"cell": {"a": 14.829, "b": 5.332, "c": 7.956, "beta": 95.23}, "sites": [["Ag", "2a", 0, 0, 0], ["Ag", "2b", 0, 0.1071, 0.5], ["C", "4c", 0.1434, 0.2584, 0.2575], ["C", "4c", 0.165, 0.8707, 0.3848], ["C", "4c", 0.2174, 0.5429, 0.7646], ["C", "4c", 0.2278, 0.2491, 0.1952], ["C", "4c", 0.2498, 0.3485, 0.6707], ["O", "4c", 0.0474, 0.6415, 0.6889], ["O", "4c", 0.0889, 0.2583, 0.8448], ["O", "4c", 0.1078, 0.6678, 0.9853], ["N", "4c", 0.1132, 0.075, 0.3532], ["H", "4c", 0.0988, 0.4172, 0.2314], ["H", "4c", 0.1358, 0.7252, 0.4582], ["H", "4c", 0.2092, 0.1828, 0.6425], ["H", "4c", 0.2499, 0.9005, 0.8817], ["S", "4c", 0.105, 0.528, 0.8264]], "relaxed_in": "r²SCAN+rVV10", "starting_structure": "a measured one from the Crystallography Open Database"}, "ground_state": {"method": "r²SCAN+rVV10", "program": "dft", "energy_above_hull_meV_per_atom": 286, "magnetic_order": "none"}, "notes_on_the_results": {"notes": ["The bands have a gap of 2.50 eV, against a gap of 2.53 eV without spin–orbit coupling.", "Within 0.3 eV of their bottom, the conduction bands have minima at the zone-boundary point k = (0.5, 0.5, 0) (one valley), at the zone-boundary point k = (0.5, 0.5, 0) (one valley, 0.08 eV higher) and at the zone-boundary point k = (0, 0, 0.5) (one valley, 0.24 eV higher). Here k is in the reciprocal axes of the conventional cell. Valleys with a barrier of under 15 meV between them count as one.", "The values without an axis are for grains of all orientations side by side. In so low a symmetry the axes are the conductivity's principal ones, which are found anew at each doping and temperature. It can conduct under 5% as well along the second and along the third as it does at best, so the coefficient there is of little use.", "The highest power factor is sought among the dopings of 10¹⁷ to 10²¹ per cm³ that give the coefficient the carriers' own sign, and leave the Fermi level within 0.5 eV of the gap. At 900 K it is still rising at one of those limits."]}, "run_times": {"this_property": ["r²SCAN single point (30 atoms, 36 k-points): 23 s on 4 vCPUs (AMD EPYC).", "r²SCAN single point (30 atoms, 144 k-points): 16 s on 16 vCPUs (AMD EPYC).", "r²SCAN single point with band energies, 3 runs (30 atoms, 36 k-points): from 10 s (bands at 15 k-points) to 21 s (bands at 78 k-points) on 16 vCPUs (AMD EPYC), summing to 45 s.", "r²SCAN+SOC single point with band energies, 2 runs (30 atoms, 36 k-points): 53 s (bands at 43 k-points) and 1.8 min (bands at 129 k-points) on 16 vCPUs (AMD EPYC).", "BoltzTraP2, band interpolation and Boltzmann transport (30 atoms, 16 bands, 132 irreducible k-points): 4 s on 4 vCPUs (Intel Xeon).", "BoltzTraP2, band interpolation and search for valleys (30 atoms, 16 bands, 132 irreducible k-points): 2 s on 4 vCPUs (Intel Xeon).", "Together these used 60 vCPU-minutes."]}}